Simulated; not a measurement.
{"formula": "HgZnNiF6", "space_group": "P-31c", "property": "orbital make-up of the electronic states", "method": {"name": "r²SCAN+U (U = 2.4 eV on Ni), with Löwdin's projections of the states", "program": "our DFT code", "known_error": "In our tests on eleven compounds of Cr to Ni, VASP's U, which acts on other orbitals than our DFT code's, gave the d states 1 to 9 points more of the valence edge, in one made the lowest empty state another band's, and moved the d states' centre up by up to 0.4 eV and the anion's p down by up to 0.6 in the five where those were compared, while another choice of orbitals often changes a share by 10 to 60% of itself."}, "notes": ["Our DFT code projects the states on free atoms' orbitals, made orthogonal by Löwdin's method, and our own script averages over energy, so counts and shares are approximate.", "A shell's centre is the mean energy of the middle 80% of its filled states, over all its element's atoms, and its marks are the means around their 10% and 90% points. Its count includes its share of the bonds, so a formally empty shell has one too.", "What a shell has below the lowest energy that is counted, as in the 2s bands of N, O and F, is left out, so its count can be short.", "In our tests against measurement (in arXiv:1505.05245 and arXiv:2007.11150), r²SCAN put the d states of Zn and Cd 1.6 to 3.2 eV too high.", "Energies are from the valence-band top, and states are counted down to −12 eV, or −17 for Hg 5d and Zn 3d. A shell may have gaps between its marks, so its centre is a mean and needn't be a level. Weight in a distant band can pull a mark far out, and the centre too.", "The U lowers the filled states of the shell that it acts on and raises the empty ones, so these figures depend on its size.", "The shares of the highest filled and the lowest empty state are means over any states that are degenerate with them. Those within 0.3 eV can differ, since a flatter band nearby can outweigh that state.", "These states are calculated without spin–orbit coupling, which would split Hg 5d.", "The remaining notes are on the crystal's structure and ground state.", "In our tests on five chlorides and bromides, the gap in r²SCAN with a U was up to 1.5 eV too narrow. We have tested no fluoride, whose gap may be several eV too narrow.", "r²SCAN+U can choose the wrong magnetic order, or give one to a crystal that really has none."], "caution": "Some of these results are doubtful; see the notes after them.", "values": {"filled_shells": {"Hg 5d": {"electrons_per_atom": 9.9, "centre_eV": -3.84, "lower_mark_eV": -5.5, "upper_mark_eV": -1.4}, "Zn 3d": {"electrons_per_atom": 10.0, "centre_eV": -3.17, "lower_mark_eV": -4.9, "upper_mark_eV": -1.1}, "Ni 3d": {"electrons_per_atom": 8.1, "centre_eV": -1.55, "lower_mark_eV": -4.7, "upper_mark_eV": -0.2}, "F 2p": {"electrons_per_atom": 5.7, "centre_eV": -3.0, "lower_mark_eV": -5.2, "upper_mark_eV": -0.9}}, "shares_within_0.3_eV_of_the_valence_band_top_percent": {"Ni 3d": 47, "F 2p": 40, "Hg 5d": 7, "Zn 3d": 5, "the rest": 1}, "shares_within_0.3_eV_of_the_conduction_band_bottom_percent": {"F 2p": 8, "the rest": 92}, "shares_of_the_highest_filled_state_percent": {"F 2p": 46, "Ni 3d": 38, "Hg 5d": 11, "Zn 3d": 5}, "shares_of_the_lowest_empty_state_percent": {"F 2p": 5, "the rest": 95}}, "structure": {"cell": {"a": 5.277, "c": 9.729}, "sites": [["Hg", "2b", 0, 0, 0], ["Zn", "2c", "1/3", "2/3", 0.25], ["Ni", "2d", "2/3", "1/3", 0.25], ["F", "12i", 0.0032, 0.3599, 0.6384]], "relaxed_in": "r²SCAN+U (U = 2.4 eV on Ni)", "starting_structure": "a calculated one from the Alexandria database"}, "ground_state": {"method": "r²SCAN+U", "program": "our DFT code", "energy_above_hull_meV_per_atom": 22, "magnetic_order": "antiferromagnetic", "kind_of_order_is_decided_in_this_method": false}, "notes_on_the_results": {"notes": ["The rest of the states lies in shells that aren't named, such as most elements' outer s, or in no orbital, as between the atoms. At the conduction-band bottom it is so large that the named shells are a poor description. Most metals' empty p shells aren't projected on, so their neighbours' counts and shares take in part of that weight.", "The remaining notes are on the crystal's structure and ground state.", "The magnetic order is undecided, since the lowest states are too close to rank with confidence.", "The gap depends on the order: in r²SCAN+U and on the same k-points, another state, with a net moment of 2.0 μB per formula unit, has a gap that is 0.05 eV narrower."]}, "run_times": {"this_property": ["Our DFT code, r²SCAN+U single point with density of states (18 atoms, 108 k-points, 864-point k-mesh for the density of states, spin-polarised): 2.1 min on 16 vCPUs (Intel Xeon)."]}}